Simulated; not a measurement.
{"formula": "Fr2CeF6", "space_group": "P-3m1", "property": "orbital make-up of the electronic states", "method": {"name": "r²SCAN+U (U = 1 eV on Ce), with Löwdin's projections of the states", "program": "dft", "known_error": "We haven't tested it with a U on an f shell, and without a U another choice of orbitals often changes a share by 10 to 60% of itself, and typically moves a centre by 0.1 eV, or by 0.3 for an early metal's d and 0.7 for a metal's p."}, "notes": ["The DFT code projects the states on free atoms' orbitals, made orthogonal by Löwdin's method, and our own script averages over energy, so counts and shares are approximate.", "A shell's centre is the mean energy of the middle 80% of its filled states, over all its element's atoms, and its marks are the means around their 10% and 90% points. Its count includes its share of the bonds, so a formally empty shell has one too.", "What a shell has below the lowest energy that is counted, as in the 2s bands of N, O and F, is left out, so its count can be short.", "Energies are from the valence-band top, and states are counted down to −12 eV. A shell may have gaps between its marks, so its centre is a mean and needn't be a level. Weight in a distant band can pull a mark far out, and the centre too.", "The U lowers the filled states of the shell that it acts on and raises the empty ones, so these figures depend on its size.", "The shares of the highest filled and the lowest empty state are means over any states that are degenerate with them. Those within 0.3 eV can differ, since a flatter band nearby can outweigh that state.", "The rest of the states lies in shells that aren't named, such as most elements' outer s, or in no orbital, as between the atoms. Most metals' empty p shells aren't projected on, so their neighbours' counts and shares take in part of that weight.", "The d shell of Ce is wide enough to take in part of the neighbours' states, so its weight in the filled states can be too high.", "These states are calculated without spin–orbit coupling, which would split Ce 4f.", "The remaining notes are on the crystal's structure and ground state.", "Nearly all the compounds of Fr from which the hull is built are copies of like elements' compounds, so a missing competing phase is likelier than usual.", "In our tests on UO₂, CeO₂ and CeF₃, the gap in r²SCAN+U was about 1 to 3 eV too narrow (against the measured gaps in Chen and Kaltsoyannis, J. Phys. Chem. C 126, 11426, 2022; Lukens et al., Chemical Science, 2023; and Itoh et al., Journal of Luminescence, 2009).", "With spin–orbit coupling a gap in r²SCAN+U is usually too narrow, so it needn't be nearer the real one than the gap without."], "structure": {"cell": {"a": 6.726, "c": 5.036}, "sites": [["Fr", "2d", "1/3", "2/3", 0.2977], ["Ce", "1a", 0, 0, 0], ["F", "6i", 0.1575, 0.8425, 0.7708]], "relaxed_in": "r²SCAN+U (U = 1 eV on Ce)", "starting_structure": "a guess, made by putting other elements into another crystal's structure, with its cell estimated from like compounds, by learned potentials and a fit to DFT's volumes"}, "values": {"filled_shells": {"Ce 5d": {"electrons_per_atom": 1.2, "centre_eV": -1.73, "lower_mark_eV": -3.2, "upper_mark_eV": -1.1}, "Ce 4f": {"electrons_per_atom": 0.8, "centre_eV": -0.64, "lower_mark_eV": -1.1, "upper_mark_eV": -0.1}, "F 2p": {"electrons_per_atom": 5.5, "centre_eV": -0.83, "lower_mark_eV": -2.1, "upper_mark_eV": -0.2}}, "shares_within_0.3_eV_of_the_valence_band_top_percent": {"F 2p": 87, "Ce 4f": 3, "the rest": 10}, "shares_within_0.3_eV_of_the_conduction_band_bottom_percent": {"Ce 4f": 97, "F 2p": 3}, "shares_of_the_highest_filled_state_percent": {"F 2p": 86, "Ce 4f": 2, "the rest": 11}, "shares_of_the_lowest_empty_state_percent": {"Ce 4f": 100}}, "ground_state": {"method": "r²SCAN+U", "program": "dft", "energy_above_hull_meV_per_atom": 0, "magnetic_order": "none"}, "run_times": {"this_property": ["r²SCAN+U single point with density of states (9 atoms, 5×5×5 k-mesh, 1,100-point k-mesh for the density of states): 20 s on 16 vCPUs (Intel Xeon)."]}}